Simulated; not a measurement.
{"formula": "Pt2Ag3", "space_group": "R-3m", "property": "relaxed structure and formation energy", "method": {"name": "r²SCAN", "program": "our DFT code", "known_error": "On alloys and other crystals with few anions or none in our tests, it missed measured formation enthalpies by 0.05 eV per atom and volumes by 1.5% on average. Its competing phases and elements may have used any of our builds. Put on one zero, their energies agreed within 0.13 meV per atom in nine of ten, but about one magnetic run in fifty ended in another state."}, "notes": ["A learned potential took the relaxation's first steps, and DFT finished it. No distortion of lower symmetry was looked for, except any that an order of spins or orbitals brings, so the crystal may be unstable against one.", "The values with spin–orbit coupling rest on a further run, with no atom moved. All the others leave it out. In our tests on six compounds, our DFT code and VASP differed by 0.01 eV per atom on average in the coupling's effect on the formation energy.", "The hull is built from a list of measured and predicted phases of these elements, in the same method. Most of those were relaxed by a learned potential and then loosely by DFT, which in a few left the potential's cell as it was.", "In our tests the cohesive energies of 22 transition metals missed by 0.4 eV per atom on average, and a compound carries its elements' errors in proportion.", "The states at the Fermi level are averaged over about 0.1 eV.", "A label such as Ag1 counts that element's sites, in the structure's order.", "The formation energy is relative to fcc Pt and fcc Ag.", "Our list of phases has no other structure of this formula, so none was compared."], "structure": {"cell": {"a": 2.807, "c": 35.567}, "sites": [["Pt", "6c", 0, 0, 0.3997], ["Ag", "3a", 0, 0, 0], ["Ag", "6c", 0, 0, 0.2004]], "relaxed_in": "r²SCAN", "before_relaxation": {"source": "a calculated one from the Alexandria database", "space_group": "R-3m", "cell": {"a": 2.84, "c": 35.783}, "sites": [["Pt", "6c", 0, 0, 0.3997], ["Ag", "3a", 0, 0, 0], ["Ag", "6c", 0, 0, 0.2008]]}}, "values": {"formation_energy_eV_per_atom": -0.066, "energy_above_hull_meV_per_atom": 1, "cohesive_energy_eV_per_atom": 4.06, "band_gap_eV": 0.0, "states_at_fermi_level_per_eV_per_atom": 0.37, "unenhanced_sommerfeld_coefficient_mJ_per_K2_per_mol_of_atoms": 0.87, "density_g_per_cm3": 14.65, "volume_Å3_per_atom": 16.18, "magnetic_order": "none", "formation_energy_with_spin_orbit_eV_per_atom": -0.055, "band_gap_with_spin_orbit_eV": 0.0, "states_at_fermi_level_with_spin_orbit_per_eV_per_atom": 0.38, "dimensions_of_bonding": 3, "is_polar": false, "nearest_neighbours_Å": {"Ag–Ag": 2.81, "Pt–Pt": 2.81}, "neighbours": {"Pt": "6 Pt at 2.81 Å and 6 Ag (3 at 2.86 and 3 at 2.87 Å) [cuboctahedron]", "Ag1": "6 Ag at 2.81 Å and 6 Pt at 2.86 Å [cuboctahedron]", "Ag2": "9 Ag (6 at 2.81 and 3 at 2.89 Å) and 3 Pt at 2.87 Å [cuboctahedron]"}, "lowest_mixture_of_other_formulas": [{"formula": "PtAg2", "space_group": "P-3m1", "share_of_atoms": 0.6, "formation_energy_eV_per_atom": -0.057, "structure_is_from": "Alexandria"}, {"formula": "PtAg", "space_group": "R-3m", "share_of_atoms": 0.4, "formation_energy_eV_per_atom": -0.082, "structure_is_from": "the Materials Project"}], "energy_above_that_mixture_meV_per_atom": 1}, "notes_on_the_results": {"notes": ["The relaxed crystal is itself among the listed phases, one from Alexandria.", "No lower state came from starting with parallel spins. The first, coarse run had moments, which died in the relaxation."]}, "run_times": {"relaxation_and_ground_state": ["The learned potential PET-MAD, first guess at the structure, which DFT may not use (5 atoms): 14 s on 4 vCPUs (AMD EPYC).", "Our DFT code, r²SCAN single point, 4 runs (5 atoms): from 4 s to 22 s (both of those: 400 k-points, spin-polarised, light settings) on 4 vCPUs, summing to 37 s.", "Our DFT code, r²SCAN single point (5 atoms, 1,323 k-points): 5 s on 16 vCPUs (AMD EPYC).", "Our DFT code, r²SCAN relaxation, 2 runs (5 atoms, 484 k-points, spin-polarised, 5 steps): 21 to 24 s each on 4 vCPUs (Intel Xeon 6975P-C).", "Our DFT code, r²SCAN single point with band energies (5 atoms, 675 k-points, bands at 280 k-points): 13 s on 4 vCPUs (Intel Xeon 6975P-C).", "Our DFT code, r²SCAN single point with density of states (5 atoms, 200 k-points, 1,600-point k-mesh for the density of states): 9 s on 4 vCPUs (Intel Xeon Platinum 8488C).", "Our DFT code, r²SCAN+SOC single point with density of states (5 atoms, 200 k-points, 1,600-point k-mesh for the density of states): 20 s on 4 vCPUs (Intel Xeon 6975P-C).", "Together these used 11 vCPU-minutes."]}}